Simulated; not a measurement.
{"formula": "Ni3Cu", "space_group": "Pm-3m", "property": "core-level shift in X-ray photoemission", "of": {"line": "Ni 2p", "reference": "NiAl, in space group 221"}, "method": {"name": "r²SCAN without spin–orbit coupling, with a core electron lifted to the Fermi level on one atom in a supercell of 64 atoms, and the valence electrons relaxed (ΔSCF). Our own script subtracts the reference crystal's result", "program": "VASP 6.6.1", "known_error": "Our only tests on magnets were ten lines of Fe, Co, Ni, NiO, Co₃Sn₂S₂, CuBi₂O₄ and VN (to which r²SCAN gives moments), of which divalent Cu's lay 1.5 eV below the measured one, and the others from 0.7 below to 0.4 above, while in ionic oxides without moments most lines were about 1 eV too high."}, "notes": ["A positive shift is a higher binding energy than the reference's. The initial-state part is from the level's depth in the ground state, and the screening part is positive where the hole is screened less well than in the reference. Satellites, vibrations and surfaces are left out.", "The level's depth is from the crystal's own cell, and the screening part from two runs of the supercell with the same settings, with the hole and without. There the hole's atom is a species of its own, and the others may have softer PAW files.", "The reference was calculated at its measured structure.", "The remaining notes are on the crystal's structure and ground state.", "r²SCAN can give a metal moments that are too large, or that the real one lacks, and can choose the wrong order."], "caution": "Some of these results are doubtful; see the notes after them.", "values": {"binding_energy_from_the_fermi_level_eV": 851.97, "binding_energy_shift_eV": -0.83, "initial_state_part_eV": -0.25, "screening_part_eV": -0.58, "counted_from": "the Fermi level", "reference_counted_from": "the Fermi level"}, "structure": {"cell": {"a": 3.497}, "sites": [["Ni", "3c", 0, 0.5, 0.5], ["Cu", "1a", 0, 0, 0]], "relaxed_in": "r²SCAN", "starting_structure": "an ordered model of a disordered alloy, made by putting other elements into a structure from the Materials Project or the Crystallography Open Database and relaxing it with the learned potential PET-OMat"}, "ground_state": {"method": "r²SCAN", "program": "our DFT code", "energy_above_hull_meV_per_atom": 54, "magnetic_order": "ferromagnetic"}, "notes_on_the_results": {"notes": ["The spins were started in the crystal's ferromagnetic order. The reference, NiAl, is calculated with no moments allowed, so any shift includes what the moments themselves do. The calculated moment on Ni, if it is real, would split the line into a multiplet. That is left out, since the level is averaged over both spins, so a spectrum's tallest peak may lie elsewhere. The hole changes its atom's valence moment from 0.6 to 0.0 μB. A real line then has satellites, and this is the energy of its best screened part.", "The remaining notes are on the crystal's structure and ground state.", "Another structure of this formula, one from Alexandria in space group R-3m, lies 28 meV per atom below the crystal."]}, "run_times": {"this_property": ["VASP, r²SCAN ground state with its core levels, 2 runs: 33 s (2 atoms, 8,788 k-points) and 76 s (4 atoms, 5,324 k-points, spin-polarised) on 16 vCPUs.", "VASP, r²SCAN ΔSCF core-level binding energy from a ground state and a core-hole run, 2 runs (4×4×4 k-mesh): 3.7 min (32 atoms) and 52 min (64 atoms, spin-polarised) on 16 vCPUs (AMD EPYC).", "Together these used 15 vCPU-hours.", "Its runs, timed or not, include those on its reference."]}}